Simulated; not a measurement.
{"formula": "La2YMg", "space_group": "I4/mmm", "property": "magnetic moments under pressure", "method": {"name": "r²SCAN, from cells of slightly less and more volume with the shape and atoms relaxed, at 0 K", "program": "dft", "known_error": "In our tests of r²SCAN on three strongly magnetic metals, the net moment's fall with pressure was within 12% of the measured one in two of them, but three times too small in YFe₂, and in 29 crystals whose d ln m/d ln V was 1 or more, another meta-GGA found no magnetic order in half, and typically differed by a factor of two in the rest."}, "notes": ["The remaining notes are on the crystal's structure and ground state.", "r²SCAN can give a metal moments that are too large, or that the real one lacks, and can choose the wrong order."], "values": {"log_moment_slope_with_log_volume": 1.51, "hydrostatic_bulk_modulus_GPa": 30.8}, "structure": {"cell": {"a": 5.418, "c": 18.4}, "sites": [["La", "4c", 0, 0.5, 0], ["La", "4e", 0, 0, 0.139], ["Y", "4e", 0, 0, 0.3579], ["Mg", "4d", 0, 0.5, 0.25]], "relaxed_in": "r²SCAN", "starting_structure": "a calculated one from the Alexandria database"}, "ground_state": {"method": "r²SCAN", "program": "dft", "energy_above_hull_meV_per_atom": 16, "magnetic_order": "antiferromagnetic"}, "notes_on_the_results": {"notes": ["With 2% less and more volume (steps of 0.02 in ln V), and the shape and atoms relaxed, in the same magnetic order, the pressure changes by +0.63 and −0.60 GPa, which is a bulk modulus of 30.8 GPa. Each 1% of volume changes a by 0.34% and c by 0.32%.", "The integral of the spin density's size, which is 0.46 μB per atom, changes by −3.26% when squeezed and by +2.79% when stretched, so d ln m/d ln V is 1.51."]}, "run_times": {"this_property": ["r²SCAN relaxation in a fixed cell, 6 runs (16 atoms, 200 k-points, spin-polarised): from 56 s (1 step) to 84 s (4 steps) on 16 vCPUs (AMD EPYC), summing to 7.2 min."]}}